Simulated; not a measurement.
{"material": "amorphous B₅₀Y₂₈Mg₂₂ oxide", "family": "silicate glasses and oxynitrides", "design": {"base": "B", "second": "Mg", "second_percent": 22, "third": "Y", "third_percent": 28, "fourth": null, "fourth_percent": 0, "nitrogen": 0}, "nominal_atomic_percent": {"B": 20.92, "Mg": 9.21, "O": 58.16, "Y": 11.72}, "method": "One cell of this glass, which learned potentials quenched from the melt and DFT then relaxed. One cell's values scatter about the glass's. Springs kept the hot anions from pairing. So fast a quench leaves more disorder than a real glass has, and the composition may really crystallise or unmix. VASP then calculated the cells in r²SCAN+rVV10 at one k-point, without spin. A cell counts as relaxed if no force is over 0.15 eV/Å. A learned potential proposes how the ions follow a strain or a field, and directions in which it slides are pinned. That can leave one cell's modulus a fifth too high. The moduli are Voigt's averages, an upper bound. Neighbours are counted within 1.32 times the cation's usual distance to its three nearest anions, and their means are over the cations. The mean bond length averages each kind of bond's median. The formation energy is from the elements' crystals and molecules, whose runs had their own cutoff and k-meshes, with no correction. The electrons' responses are plain r²SCAN's. The spectrum is of independent electrons on a finer mesh, with the empty bands raised by HSE06's shift. Tauc's line is fitted where α is 30,000 to 200,000 per cm, and no gap is given where it ends well below the cells' lowest transitions. The index is at 633 nm, from ε∞ in a finite field, with that spectrum's dispersion.", "check_against_measurements": {"summary": "Against measurements on dense films and bulk glasses of oxides and oxynitrides, this method's mean error, and its root-mean-square error in a change, were: density 1% low and 5% (45 cases); Young's modulus 18% low and 21% (29 cases); index 1% high and 3% (34 cases); dielectric constant κ 3% low and 37% (76 cases); Tauc gap 13% low and 23% (31 cases, and 1 with no value). Over amorphous materials of all sorts, they were 1% high and 2% for 50 bond lengths, and 1% high and 13% for 53 coordination numbers. No formation energy or thermal conductivity was compared.", "properties": {"density": {"bar": "met", "least_change_taken_as_resolved": "12%"}, "Young's modulus": {"bar": "missed, with an error in a change of 21% (23% among films), against a bar of 11% and 64% for predicting no change", "least_change_taken_as_resolved": "26%"}, "refractive index": {"bar": "missed, with an error in a change of 4.1% among films, against a bar of 3.5% and 19% for predicting no change", "least_change_taken_as_resolved": "7%"}, "dielectric constant κ": {"bar": "missed, with an error in a change of 37% (45% among films), against a bar of 15% and 90% for predicting no change", "least_change_taken_as_resolved": "57%"}, "Tauc gap": {"bar": "missed, with an error in a change of 23%, against a bar of 9% and 39% for predicting no change", "least_change_taken_as_resolved": "26%"}, "mean bond length": {"bar": "missed, with an error in a change of 2.7% among films, against a bar of 2% and 22% for predicting no change", "least_change_taken_as_resolved": "4%"}, "mean coordination number": {"bar": "missed, with an error in a change of 13% (15% among films), against a bar of 10% and 69% for predicting no change", "least_change_taken_as_resolved": "17%"}}}, "atoms_in_the_cell": {"B": 20, "Mg": 9, "O": 57, "Y": 12}, "density_g_per_cm3": 3.602, "mean_coordination": 4.78, "mean_bond_length_angstrom": 1.975, "formation_energy_ev_per_atom": -3.096, "static_dielectric_constant": 10.902, "refractive_index": 1.727, "tauc_gap_ev": 6.494, "electronic_dielectric_constant": 2.93, "hse06_gap_between_levels_at_gamma_ev": 6.199, "failures": ["It gave no elastic constants. They came out unstable, which this method's noise can cause."], "structure_from_the_learned_potential": {"cubic_cell_side_angstrom": 10.382, "positions_angstrom": {"B": [[8.048, 7.153, 7.91], [7.173, 0.169, 2.31], [4.383, 8.298, 4.476], [0.939, 5.073, 7.214], [5.468, 0.2, 8.192], [6.149, 4.866, 2.582], [1.191, 7.837, 1.576], [9.106, 0.568, 8.978], [2.022, 4.705, 3.899], [3.293, 4.864, 7.576], [4.038, 4.555, 0.195], [8.642, 4.546, 10.007], [6.952, 4.78, 5.903], [1.483, 0.969, 1.409], [1.754, 0.56, 7.819], [5.995, 8.847, 0.869], [9.015, 0.94, 5.108], [10.187, 2.99, 1.102], [3.75, 0.843, 4.714], [7.664, 1.5, 0.378]], "Mg": [[2.635, 9.503, 2.55], [2.382, 9.583, 5.937], [9.283, 6.383, 5.565], [1.383, 1.849, 4.859], [8.947, 7.993, 10.313], [7.969, 2.803, 3.355], [3.67, 6.688, 1.955], [1.758, 6.998, 4.768], [6.346, 6.44, 0.02]], "O": [[8.16, 2.019, 5.264], [8.608, 10.094, 5.563], [6.379, 0.945, 7.463], [6.592, 2.327, 0.497], [4.475, 1.882, 4.228], [6.27, 3.741, 6.526], [2.587, 0.389, 4.112], [8.111, 0.614, 1.3], [8.31, 4.767, 5.946], [6.217, 5.751, 5.216], [8.295, 5.618, 0.363], [1.98, 1.199, 8.987], [4.842, 0.853, 9.241], [9.617, 0.933, 7.759], [3.085, 5.612, 3.841], [0.648, 8.603, 5.425], [5.686, 6.066, 2.065], [6.707, 1.296, 3.111], [4.039, 5.64, 6.788], [5.075, 9.278, 7.966], [4.925, 8.278, 0.268], [0.752, 0.043, 2.013], [5.278, 3.867, 2.878], [2.057, 5.313, 8.093], [2.268, 3.529, 4.564], [6.858, 6.857, 8.509], [1.652, 1.049, 6.574], [7.173, 8.096, 0.932], [3.883, 3.148, 0.15], [4.2, 8.306, 3.131], [10.112, 1.063, 4.346], [5.907, 10.056, 1.561], [9.957, 3.872, 10.382], [4.201, 0.179, 5.788], [3.046, 5.286, 0.717], [9.496, 3.145, 2.211], [8.022, 7.595, 6.588], [5.698, 8.532, 4.944], [3.447, 7.973, 5.406], [7.908, 4.08, 8.991], [5.149, 4.991, 9.891], [0.812, 5.115, 3.492], [7.47, 4.74, 2.928], [7.706, 9.531, 3.157], [10.356, 7.418, 1.145], [3.582, 3.549, 7.814], [1.819, 9.514, 7.919], [9.259, 7.216, 8.517], [0.703, 5.929, 6.206], [2.28, 8.242, 0.855], [9.252, 9.692, 9.398], [1.386, 7.925, 2.961], [0.963, 2.214, 0.921], [8.967, 7.094, 3.761], [2.862, 0.707, 1.252], [8.388, 1.586, 9.575], [0.294, 3.912, 7.538]], "Y": [[8.684, 2.962, 7.3], [9.874, 9.086, 7.225], [5.451, 7.356, 6.869], [6.889, 7.486, 3.36], [3.315, 9.643, 9.7], [4.853, 1.894, 1.84], [9.529, 5.552, 2.266], [9.934, 9.254, 3.58], [6.377, 0.407, 5.264], [4.441, 4.102, 5.012], [5.606, 3.01, 8.852], [1.84, 3.316, 9.376]]}}, "structure_relaxed_by_dft": {"cubic_cell_side_angstrom": 10.362, "positions_angstrom": {"B": [[8.043, 7.118, 7.901], [7.158, 0.169, 2.308], [4.377, 8.293, 4.472], [0.925, 5.075, 7.212], [5.48, 0.207, 8.182], [6.13, 4.86, 2.574], [1.19, 7.825, 1.563], [9.103, 0.559, 8.955], [2.013, 4.703, 3.881], [3.279, 4.868, 7.567], [4.016, 4.551, 0.206], [8.603, 4.537, 9.98], [6.941, 4.765, 5.884], [1.485, 0.965, 1.403], [1.749, 0.576, 7.799], [5.987, 8.827, 0.867], [9.008, 0.929, 5.11], [10.16, 2.984, 1.113], [3.752, 0.843, 4.719], [7.654, 1.501, 0.373]], "Mg": [[2.639, 9.484, 2.542], [2.378, 9.572, 5.924], [9.262, 6.347, 5.536], [1.379, 1.851, 4.834], [8.919, 7.981, 10.293], [7.94, 2.815, 3.36], [3.659, 6.672, 1.962], [1.758, 6.994, 4.756], [6.321, 6.43, 0.021]], "O": [[8.153, 2.016, 5.253], [8.594, 10.065, 5.571], [6.386, 0.964, 7.45], [6.588, 2.336, 0.5], [4.489, 1.884, 4.248], [6.25, 3.731, 6.518], [2.593, 0.394, 4.099], [8.097, 0.604, 1.29], [8.302, 4.735, 5.915], [6.206, 5.739, 5.196], [8.26, 5.608, 0.362], [1.972, 1.201, 8.981], [4.849, 0.854, 9.237], [9.637, 0.923, 7.742], [3.082, 5.612, 3.827], [0.66, 8.595, 5.404], [5.656, 6.056, 2.055], [6.698, 1.303, 3.104], [4.022, 5.644, 6.774], [5.096, 9.261, 7.951], [4.923, 8.25, 0.256], [0.75, 0.029, 1.992], [5.27, 3.848, 2.875], [2.043, 5.318, 8.099], [2.267, 3.518, 4.53], [6.847, 6.841, 8.501], [1.673, 1.072, 6.553], [7.167, 8.074, 0.943], [3.866, 3.141, 0.155], [4.206, 8.298, 3.123], [10.101, 1.042, 4.337], [5.89, 10.039, 1.557], [9.918, 3.857, 10.362], [4.2, 0.164, 5.789], [3.013, 5.273, 0.729], [9.472, 3.14, 2.223], [8.02, 7.56, 6.571], [5.695, 8.518, 4.946], [3.436, 7.962, 5.397], [7.866, 4.067, 8.963], [5.118, 4.992, 9.87], [0.796, 5.126, 3.499], [7.454, 4.749, 2.925], [7.68, 9.515, 3.169], [10.321, 7.419, 1.147], [3.563, 3.548, 7.797], [1.819, 9.5, 7.892], [9.26, 7.181, 8.51], [0.703, 5.924, 6.194], [2.281, 8.224, 0.837], [9.222, 9.659, 9.372], [1.399, 7.908, 2.952], [0.965, 2.22, 0.934], [8.949, 7.086, 3.749], [2.869, 0.705, 1.253], [8.379, 1.584, 9.546], [0.288, 3.905, 7.535]], "Y": [[8.67, 2.941, 7.291], [9.866, 9.041, 7.207], [5.444, 7.346, 6.862], [6.866, 7.466, 3.359], [3.318, 9.617, 9.669], [4.84, 1.886, 1.831], [9.503, 5.554, 2.256], [9.911, 9.227, 3.563], [6.375, 0.402, 5.254], [4.428, 4.088, 5.005], [5.592, 3.009, 8.828], [1.826, 3.315, 9.366]]}}, "run_times": ["melt and quench on the learned potential PET-MAD-S 1.6 (with VASP's single points, to correct its pressure), 6 runs (98 atoms): 6,324 to 6,522 s each on 4 vCPUs (AMD EPYC).", "r²SCAN+rVV10 relaxation in VASP, 6 runs (98 atoms): 225 to 914 s each on 16 vCPUs (AMD EPYC, Intel Xeon).", "r²SCAN response to a field in VASP, 4 runs (98 atoms): 684 to 1,360 s each on 16 vCPUs (AMD EPYC, Intel Xeon).", "r²SCAN+rVV10 force constants in VASP, 4 runs (98 atoms): 530 to 697 s each on 16 vCPUs (AMD EPYC).", "r²SCAN+rVV10 elastic constants in VASP, 5 runs (98 atoms): 709 to 1,049 s each on 16 vCPUs (AMD EPYC, Intel Xeon).", "HSE06 levels in VASP, 4 runs (98 atoms): 83 to 221 s each on 16 vCPUs (AMD EPYC).", "r²SCAN optical spectrum in VASP, 4 runs (98 atoms): 381 to 600 s each on 16 vCPUs (AMD EPYC, Intel Xeon).", "r²SCAN+rVV10 elastic constants in VASP, with no result: 666 s on 16 vCPUs (Intel Xeon)."]}